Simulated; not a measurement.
{"property": "capture of carriers at a defect's level", "host": "monoclinic HfO₂", "formula": "HfO2", "space_group": "P2_1/c", "defect": "Cr on a site of Hf", "symbol": "Cr_Hf", "level": "(0/-1)", "series": ["Capture at the levels of Cr_Hf in monoclinic HfO₂", "Capture at the (0/-1) level of Cr_Hf in monoclinic HfO₂, alone and with a neighbouring defect", "Capture at the (0/-1) level of defects on a site of Hf in monoclinic HfO₂", "Capture at the (0/-1) level of Cr on a cation's site, in several hosts"], "method": "Every value is calculated by DFT, and not measured, in our plane-wave PAW DFT code. Each is under its method's name: the screened hybrid HSE06; DD-r²SCAN, which is r²SCAN with a share of 1/ε∞ = 0.22 of unscreened exact exchange; the middle-range hybrid HISS; or plain r²SCAN, whose gap is too narrow. The cell has 144 sites, on r²SCAN's lattice, with one mean-value k-point and smooth cutoffs centred on 510 eV (HSE06 and HISS) and 540 eV (DD-r²SCAN and r²SCAN). Each charge's start came from a search of many sites, shapes and spins in r²SCAN and HSE06. HSE06 relaxed those starts. To find two states that a downhill path joins, one charge's structure is then given the other charge and relaxed. Each method relaxed both states at those spins, and followed each along the line through the minima, with closed shells kept unpolarised. Lower electronic states were searched for at both minima's structures, and not at the other points. The points take a looser SCF tolerance than the default, which moved a test's energy by under 0.2 meV. Where the carrier leaves its orbital on the defect, the difference of the two curves is extended as a straight line. Levels have Kumagai and Oba's correction (Phys. Rev. B 89, 195205), and count from that method's own band edges. The ions beyond the cell are added, as a second vibration that a point charge displaces, to the relaxation energies, Huang–Rhys factors, light, barriers and cross-sections. Cross-sections follow Alkauskas, Yan and Van de Walle (Phys. Rev. B 90, 075202), on each method's anharmonic curves. All take HSE06's electron–phonon coupling with the bands within 26 meV of the edge, uncorrected for the cell's charge, and a point charge's Sommerfeld factor at HSE06's harmonic mean mass. That analysis is by our own code. There is no spin–orbit coupling, dispersion term, vibrational entropy or narrowing of the gap by vibrations.", "lab_check": {"result": "This kind missed most of the marks that were set before it was compared with measurements. Only its levels passed. The figures are HSE06's, mostly for Si, Ge and GaN, and no gate oxide or silicon nitride was checked.", "levels": "Passed in HSE06 and DD-r²SCAN, and missed in the other two. 55 of 57 were found, and missed by 0.13 eV on average (10% of the gap), and by up to 0.67. DD-r²SCAN's missed by 0.13, HISS's by 0.18 and r²SCAN's by 0.28. Differences within a host missed by 0.14 eV, which is 90% of their mean size, though those over 0.2 eV had the right sign in 93% of pairs. The only three in oxides (Ga₂O₃ and ZnO) were all about 0.4 eV too shallow (34 to 71% of their depth). HSE06's gaps of GaN and AlN are 8% too narrow, and the other hybrids' 5 to 16% too wide. Oxides' gaps may be further off.", "relaxation_energies": "Missed. 20 were too large by 0.17 eV on average (53% of the measured mean), as an offset and not a factor, and the other hybrids' were larger still. In GaN about 0.07 eV of that comes from how the measured ones are defined. Changes within a host were good to 28%, and those over 0.1 eV had the right sign in 96% of pairs. Ten phonon energies were 37% too low, largely as they leave out the ions beyond the cell.", "light": "Missed. All 16 energies were too low, by 0.45 eV on average (17%; DD-r²SCAN's missed by 12% and HISS's by 11%) and by up to 1.3 in ZnO, though changes over 0.2 eV within a host all had the right sign. Ten widths in GaN were within 11% on average, but their order was unreliable.", "cross_sections": "Missed badly. 30 of 44 got a value. The 16 that release under three times their relaxation energy were off by a median factor of 10, and by up to 10⁵. The other 14 were off by a median factor of about 6,000, and by up to 10¹⁰ or more, nearly all too low, as were all 7 at attractive centres.", "barriers": "Missed. The cross-sections' own had a value for only 11, which missed by 0.02 eV on average, or as much as their size. Of the 16 classical barriers on the curves, 8 were under 0.1 eV, and the rest were 0.12 to 2.3 eV. So a high barrier or a small cross-section here doesn't show that the real capture is slow."}, "known_error": "A random sample, of 69 levels of 25 defects, was repeated in HSE06 in a cell about twice as large, at one k-point. In gaps over 2 eV the levels moved by 0.3% of the gap on average, the relaxation energies by 1.5% of their mean and the barriers by 5% of theirs. In narrower gaps those were 1.3%, 7% and 27%, the last mostly in a few cases. Cross-sections typically moved under twofold, but at worst by over 10⁵ (in Ge). By the later, fuller set of those repeats, about one in nine distances between the minima, and one in seven Huang–Rhys factors, moved by 10% or more. Searching 26 crossings in all coordinates changed their barriers by about 20% of their mean, and lowered 5 by over 0.1 eV. In a small cell, VASP's HSE06 repeated 172 sums of the two relaxation energies to 0.3% of their mean in the wider gaps, and to 0.5% in the narrower. In one more it ended in another electronic state, and was 55% higher. A barrier that rests on an extended curve is rough. Searching 47 defects again, with three times the random moves, found a state that was over 0.1 eV lower at 5 of their 154 stable charges (3%), all in oxides.", "definitions": "Q is the mass-weighted distance along the straight line from the higher charge's minimum (x = 0) to the lower's (x = 1). A charge's relaxation energy is its energy at the other's structure above its own minimum. Its phonon energy is from the cell's curvature along Q about that minimum, and its Huang–Rhys factor counts the phonons in its relaxation. A barrier on the curves is the least classical energy at which the two states meet, with the carrier at its band's edge. Tunnelling or a crossing off the line can make a real activation energy far lower, and a repulsive centre's field adds to it. Marcus's is (released − λ)²/4λ, for the mean relaxation energy λ, where the two are within twofold. A capture is inverted if it releases more than the final charge's relaxation energy. Light's energies are vertical ones, between the level and that band's edge. They're given where they lie in the gap and both charges keep the carrier on the defect, and don't show that it glows. A width is at half height, for a Gaussian. It takes one vibration along the line for all those in the cell, and so is narrower than they would give wherever soft and stiff ones both take part. A cross-section is for direct capture by many phonons alone, into one final structure, and is the coefficient over √(3kT/m), with the density-of-states mass. It leaves out capture through excited or hydrogen-like states, other vibrations, Auger capture and light, so a real one can be far larger. The carrier is taken to be in its band, though many oxides trap holes by themselves. A host's atom between the sites, with an empty site beside it, has sometimes just swung aside by about 1 Å, with its bonds whole. A small v is a vacancy.", "notes_with_values_in_HSE06_unless_they_name_another_method": ["In this host HSE06 traps a hole with no defect, about 0.11 eV from its band's edge. So a defect binds one only by as much as its level is deeper than that."], "band_gap_eV": {"HSE06": 5.72, "DD-r²SCAN": 6.58, "HISS": 6.58, "r²SCAN": 4.59}, "level_above_valence_band_eV": {"HSE06": 1.49, "DD-r²SCAN": 1.64, "HISS": 1.62, "r²SCAN": 1.15}, "distance_between_the_minima_u½Å": {"HSE06": 2.17, "DD-r²SCAN": 2.17, "HISS": 2.13, "r²SCAN": 2.02}, "longest_move_of_an_atom_Å": {"HSE06": 0.13, "DD-r²SCAN": 0.13, "HISS": 0.13, "r²SCAN": 0.12}, "part_of_each_relaxation_energy_from_ions_beyond_the_cell_eV": 0.28, "states": [{"charge": 0, "net_spin_μB": 2, "structure_in_HSE06": "One Cr lies on a 7-fold site of Hf, with 6 O at 1.79 to 2.27 Å.", "relaxation_energy_eV": {"HSE06": 1.05, "DD-r²SCAN": 1.08, "HISS": 1.14, "r²SCAN": 0.89}, "phonon_energy_meV": {"HSE06": 41, "DD-r²SCAN": 42, "HISS": 44, "r²SCAN": 39}, "Huang_Rhys_factor": {"HSE06": 22.0, "DD-r²SCAN": 22.0, "HISS": 23.0, "r²SCAN": 19.0}}, {"charge": -1, "net_spin_μB": 3, "structure_in_HSE06": "One Cr lies on a 7-fold site of Hf, with 6 O at 1.92 to 2.22 Å.", "relaxation_energy_eV": {"HSE06": 1.25, "DD-r²SCAN": 1.29, "HISS": 1.36, "r²SCAN": 1.09}, "phonon_energy_meV": {"HSE06": 40, "DD-r²SCAN": 41, "HISS": 43, "r²SCAN": 40}, "Huang_Rhys_factor": {"HSE06": 28.0, "DD-r²SCAN": 28.0, "HISS": 29.0, "r²SCAN": 24.0}}], "electron_capture": {"reaction": "Cr_Hf(0) + e⁻ → Cr_Hf(-1)", "centre": "neutral", "energy_released_eV": {"HSE06": 4.23, "DD-r²SCAN": 4.94, "HISS": 4.96, "r²SCAN": 3.44}, "Marcus's_barrier_eV": {"HSE06": 2.06, "DD-r²SCAN": "over 2.5", "HISS": "over 2.5", "r²SCAN": 1.51}, "emitted_light_eV": {"HSE06": 2.97, "DD-r²SCAN": 3.64, "HISS": 3.6, "r²SCAN": 2.35}, "its_width_at_0_K_eV": {"HSE06": 0.62, "DD-r²SCAN": 0.63, "HISS": 0.66, "r²SCAN": 0.58}, "absorbed_light_that_frees_the_carrier_eV": {"HSE06": 5.27, "DD-r²SCAN": 6.02, "HISS": 6.1, "r²SCAN": 4.33}, "doubts_on_the_cross_section": "In HSE06 the capture releases over three times its relaxation energy, where one vibration gives far too little, and other routes usually take over.", "direct_multiphonon_cross_section_at_300_K_cm²": {"HSE06": "under 1e-24", "DD-r²SCAN": "under 1e-24", "HISS": "under 1e-24", "r²SCAN": "under 1e-24"}, "in_HSE06": {"coupling_eV_per_u½Å": 0.0085, "coupling_taken_at": "Cr_Hf(-1)", "Sommerfeld_factor_at_300_K": 1.0}}, "hole_capture": {"reaction": "Cr_Hf(-1) + h⁺ → Cr_Hf(0)", "centre": "attractive", "energy_released_eV": {"HSE06": 1.49, "DD-r²SCAN": 1.64, "HISS": 1.62, "r²SCAN": 1.15}, "barrier_rests_on_an_extended_curve_in": "r²SCAN", "barrier_on_the_curves_eV": {"HSE06": 0.07, "HISS": 0.07, "r²SCAN": 0.03}, "Marcus's_barrier_eV": {"HSE06": 0.03, "DD-r²SCAN": 0.04, "HISS": 0.03, "r²SCAN": 0.01}, "emitted_light_eV": {"HSE06": 0.45, "DD-r²SCAN": 0.56, "HISS": 0.48, "r²SCAN": 0.25}, "absorbed_light_that_frees_the_carrier_eV": {"HSE06": 2.75, "DD-r²SCAN": 2.94, "HISS": 2.98, "r²SCAN": 2.23}, "doubts_on_the_cross_section": "An attractive centre often captures much faster through its hydrogen-like states.", "direct_multiphonon_cross_section_at_300_K_cm²": {"HSE06": 1.4e-15, "DD-r²SCAN": 5.8e-16, "HISS": 1.3e-15, "r²SCAN": 3.7e-15}, "its_range_among_the_hybrids_in_decades": 0.4, "in_HSE06": {"coupling_eV_per_u½Å": 0.0048, "coupling_taken_at": "Cr_Hf(0)", "Sommerfeld_factor_at_300_K": 15.0, "coefficient_at_300_K_cm³_per_s": 9.5e-09, "cross_section_cm²": {"150 K": 2.2e-15, "450 K": 1.3e-15}, "its_activation_energy_near_300_K_eV": -0.01}}, "agreement_between_methods": {"the_level_lies": {"in the gap's lower half": "HSE06, DD-r²SCAN, HISS and r²SCAN"}, "the_lower_barrier_on_the_curves_is": {"the hole's": "HSE06, DD-r²SCAN, HISS and r²SCAN"}, "the_electron's_capture_is": {"inverted": "HSE06, DD-r²SCAN, HISS and r²SCAN"}, "the_hole's_capture_is": {"inverted": "HSE06, DD-r²SCAN, HISS and r²SCAN"}, "range_of_λ_among_the_hybrids_as_percent_of_its_mean": 8}, "atoms_in_HSE06": {"orbital_that_takes_the_carrier": "By Löwdin's projections at x = 0.5 and one k-point, which can make like atoms differ, it has 68% on Cr1 (mostly d), 10% on O1 (mostly p) and 9% on O2 (mostly p), and 0% on the half of the atoms that is furthest from the defect.", "bonds_and_near_distances_that_change_most_Å_from_0_to_-1": ["O2–Cr1 1.807 → 2.032", "Hf2–O2 2.207 → 2.052", "O1–Cr1 1.789 → 1.918", "Hf3–O1 2.138 → 2.021", "Hf1–O2 2.236 → 2.122", "O5–Cr1 2.180 → 2.084"], "columns": "atom | place at x = 0, in Å from the defect's middle | move to x = 1, in Å | moments at x = 0 and 1, in μB | Bader charges likewise", "nearest_atoms": ["Cr1 | 0.00 0.00 0.00 | -0.09 -0.09 0.01 | 1.98 2.80 | 2.14 1.94", "O1 | 1.41 -1.09 0.12 | 0.13 0.00 -0.02 | -0.02 0.04 | -1.20 -1.31", "O2 | 0.86 1.34 -0.86 | 0.06 0.09 -0.05 | -0.03 0.02 | -1.21 -1.34", "O4 | -1.63 1.04 0.70 | -0.10 0.05 0.04 | -0.01 0.01 | -1.36 -1.39", "O5 | -1.21 -1.52 0.99 | -0.01 -0.01 0.00 | 0.00 0.01 | -1.37 -1.38", "O6 | -0.83 -1.37 -1.61 | -0.01 -0.02 0.00 | 0.01 0.01 | -1.38 -1.39", "O7 | -1.46 1.19 -2.01 | -0.01 -0.01 0.02 | 0.01 0.01 | -1.37 -1.38", "Hf1 | 0.18 2.12 -2.84 | 0.03 -0.02 0.05 | 0.01 0.01 | 2.77 2.76", "Hf2 | 2.67 2.57 -0.62 | -0.06 -0.03 -0.02 | 0.00 0.01 | 2.77 2.76", "Hf3 | 2.70 -2.61 -0.66 | 0.00 0.03 0.02 | 0.00 0.01 | 2.78 2.76"]}, "curves_in_HSE06": {"columns": "x | Q in u½Å | the cell's energy in eV above its own minimum, of Cr_Hf(0) | of Cr_Hf(-1). Brackets mark a point that the curve leaves out, as one charge's electrons are changing their state there or before it, and a dash one that wasn't obtained.", "points": ["-1.41 | -3.06 | 2.642 | 6.788", "-1.09 | -2.36 | 1.437 | 4.855", "-0.75 | -1.64 | 0.632 | 3.263", "-0.40 | -0.87 | 0.165 | 1.988", "0.00 | 0.00 | 0.000 | 0.968", "0.25 | 0.54 | 0.056 | 0.532", "0.50 | 1.09 | 0.213 | 0.232", "0.75 | 1.63 | 0.456 | 0.057", "1.00 | 2.17 | 0.761 | 0.000", "1.39 | 3.02 | 1.342 | 0.136", "1.82 | 3.96 | (1.921) | 0.600", "2.25 | 4.90 | – | 1.408", "2.69 | 5.86 | – | 2.618"]}, "host_crystal": {"primitive_cell_Å": ["5.1136 0.0000 -0.0068", "0.0000 5.1816 0.0000", "-0.8647 0.0000 5.2237"], "supercell_matrix": [[-1, 2, -1], [1, 2, 1], [2, -1, -1]], "nearest_image_Å": 12.4, "means_over_directions_in_r²SCAN": {"optical_permittivity": 4.55, "static_permittivity": 17.6, "mean_longitudinal_optical_phonon_meV": 83}, "masses_of_one_band_and_valley_in_HSE06": {"electron": {"density_of_states": 1.6, "harmonic_mean": 1.3}, "hole": {"density_of_states": 3.1, "harmonic_mean": 2.7}}}, "run_times": ["HSE06 relaxation and search for lower electronic states in our DFT code, 3 runs (144 atoms): 34 to 50 s each on one H200.", "HSE06 in our DFT code: both charges' relaxations, the points of both curves, and the searches for lower electronic states (144 atoms): 325 s on one H200.", "HSE06 relaxation of the perfect supercell, and band edges in the primitive cell, in our DFT code (144 atoms): 19 s on one H200.", "HSE06 electron–phonon couplings with the band edges in our DFT code (144 atoms): 231 s on one H100.", "DD-r²SCAN in our DFT code: both charges' relaxations, the points of both curves, and the searches for lower electronic states (144 atoms): 396 s on one H200.", "DD-r²SCAN relaxation of the perfect supercell, and band edges in the primitive cell, in our DFT code (144 atoms): 17 s on one H200.", "HISS in our DFT code: both charges' relaxations, the points of both curves, and the searches for lower electronic states (144 atoms): 421 s on one H100.", "HISS relaxation of the perfect supercell, and band edges in the primitive cell, in our DFT code (144 atoms): 49 s on one H200.", "r²SCAN in our DFT code: both charges' relaxations, the points of both curves, and the searches for lower electronic states (144 atoms): 1,513 s on 32 vCPUs (Intel Xeon).", "r²SCAN relaxation of the perfect supercell, and band edges in the primitive cell, in our DFT code (144 atoms): 20 s on 32 vCPUs (AMD EPYC)."]}